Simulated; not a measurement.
{"formula": "Cs2Hg3I8·H2O", "space_group": "Cm", "property": "orbital make-up of the electronic states", "method": {"name": "r²SCAN+rVV10, with Löwdin's projections of the states", "program": "our DFT code", "known_error": "In our tests on 61 crystals, our DFT code and VASP agreed within 0.05 eV on a centre and 1 point on a share nine times in ten, but another choice of orbitals often changes a share by 10 to 60% of itself, and typically moves a centre by 0.1 eV, or by 0.3 for an early metal's d and 0.7 for a metal's p."}, "notes": ["Our DFT code projects the states on free atoms' orbitals, made orthogonal by Löwdin's method, and our own script averages over energy, so counts and shares are approximate.", "A shell's centre is the mean energy of the middle 80% of its filled states, over all its element's atoms, and its marks are the means around their 10% and 90% points. Its count includes its share of the bonds, so a formally empty shell has one too.", "What a shell has below the lowest energy that is counted, as in the 2s bands of N, O and F, is left out, so its count can be short.", "Energies are from the valence-band top, and states are counted down to −12 eV, or −17 for Cs 5p and Hg 5d. A shell may have gaps between its marks, so its centre is a mean and needn't be a level. Weight in a distant band can pull a mark far out, and the centre too.", "The shares of the highest filled and the lowest empty state are means over any states that are degenerate with them. Those within 0.3 eV can differ, since a flatter band nearby can outweigh that state.", "The empty d shell of Cs isn't projected on, so the other atoms' shares take in part of that weight.", "These states are calculated without spin–orbit coupling, which would split Cs 5p, Hg 5d and I 5p.", "The remaining notes are on the crystal's structure and ground state.", "The gap of a halide in r²SCAN+rVV10 is typically 25 to 35% too narrow, by our tests.", "With spin–orbit coupling a gap in r²SCAN+rVV10 is usually too narrow, so it needn't be nearer the real one than the gap without."], "caution": "Some of these results are doubtful; see the notes after them.", "values": {"filled_shells": {"Cs 5p": {"electrons_per_atom": 6.0, "centre_eV": -7.21, "lower_mark_eV": -7.3, "upper_mark_eV": -7.1}, "Hg 5d": {"electrons_per_atom": 10.0, "centre_eV": -6.1, "lower_mark_eV": -6.3, "upper_mark_eV": -5.4}, "O 2p": {"electrons_per_atom": 5.0, "centre_eV": -4.53, "lower_mark_eV": -8.0, "upper_mark_eV": -2.3}, "H 1s": {"electrons_per_atom": 0.4, "centre_eV": -7.52, "lower_mark_eV": -8.1, "upper_mark_eV": -4.1}, "I 5p": {"electrons_per_atom": 5.5, "centre_eV": -1.27, "lower_mark_eV": -3.5, "upper_mark_eV": -0.3}}, "shares_within_0.3_eV_of_the_valence_band_top_percent": {"I 5p": 95, "Hg 5d": 3, "the rest": 1}, "shares_within_0.3_eV_of_the_conduction_band_bottom_percent": {"I 5p": 42, "the rest": 58}, "shares_of_the_highest_filled_state_percent": {"I 5p": 94, "Hg 5d": 4, "the rest": 1}, "shares_of_the_lowest_empty_state_percent": {"I 5p": 38, "the rest": 62}}, "structure": {"cell": {"a": 7.401, "b": 21.71, "c": 7.627, "beta": 107.65}, "sites": [["Cs", "4b", 0, 0.1235, 0], ["Hg", "2a", 0.2378, 0, 0.5642], ["Hg", "4b", 0.3556, 0.1955, 0.6394], ["O", "2a", 0.8173, 0, 0.8069], ["H", "2a", 0.6923, 0, 0.8232], ["H", "2a", 0.7929, 0, 0.6747], ["I", "2a", 0.3709, 0, 0.9392], ["I", "2a", 0.8806, 0, 0.3261], ["I", "4b", 0.0091, 0.3045, 1.0119], ["I", "4b", 0.4544, 0.0976, 0.444], ["I", "4b", 0.4495, 0.3103, 0.4946]], "relaxed_in": "r²SCAN+rVV10", "starting_structure": "a measured one from the Crystallography Open Database"}, "ground_state": {"method": "r²SCAN+rVV10", "program": "our DFT code", "energy_above_hull_meV_per_atom": 0, "magnetic_order": "none"}, "notes_on_the_results": {"notes": ["The highest energy at which Cs 5p holds most of the states is −7.13 eV, and the next band begins 0.75 eV above that.", "The rest of the states lies in shells that aren't named, such as most elements' outer s, or in no orbital, as between the atoms. At the conduction-band bottom it is so large that the named shells are a poor description. Most metals' empty p shells aren't projected on, so their neighbours' counts and shares take in part of that weight."]}, "run_times": {"this_property": ["Our DFT code, r²SCAN+rVV10 single point with density of states (16 atoms, 4×4×4 k-mesh, 648-point k-mesh for the density of states): 4.0 min on 16 vCPUs (AMD EPYC)."]}}